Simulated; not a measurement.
{"formula": "ZrCrB", "space_group": "P4/nmm", "property": "magnetic ground state among collinear orders", "method": {"name": "r²SCAN", "program": "dft", "known_error": "On metals of V to Ni other than oxides and halides in our tests, it told rightly whether a magnet has a net moment or is an antiferromagnet in 82 of 96, made strong magnets' net moments 14% too large on average, and gave moments to 13 of 22 that have no magnetic order. Its competing phases and elements may have used any of our builds. Put on one zero, their energies agreed within 0.13 meV per atom in nine of ten, but about one magnetic run in fifty ended in another state."}, "notes": ["The moments are spins alone, and a site's is that within a sphere whose radius is about 0.4 of its atom's shortest bond.", "r²SCAN puts the magnetic metals Cr, Fe and Co too low in energy beside many of their compounds, so one that has been made can seem unstable, most of all where that element is among its competing phases.", "Plain r²SCAN's moments in the antiferromagnetic metals that we tested were about right where the measured ones are large, but 1 to 2 μB too high where those are about 2 μB or less. Plain r²SCAN also gives moments, small or large, to many metals that have no magnetic order."], "caution": "Some of these results are doubtful; see the notes after them.", "values": {"magnetic_order": "antiferromagnetic", "kind_of_order_is_decided_in_this_method": false, "net_moment_μB_per_formula_unit": 0.0, "site_moments_μB": {"Cr": [0.24, -0.24]}, "list_of_orders": [{"order": "the ground state's order (spins opposed in all of the Cr–Cr pairs at 2.38 Å)", "energy_meV_per_magnetic_atom": -0.7}, {"order": "no moments", "energy_meV_per_magnetic_atom": 0}]}, "structure": {"origin_choice": 2, "cell": {"a": 3.372, "c": 6.779}, "sites": [["Zr", "2c", 0.25, 0.25, 0.3521], ["Cr", "2a", 0.75, 0.25, 0], ["B", "2c", 0.25, 0.25, 0.7784]], "relaxed_in": "r²SCAN", "starting_structure": "a calculated one from the Alexandria database"}, "ground_state": {"method": "r²SCAN", "program": "dft", "energy_above_hull_meV_per_atom": 136}, "notes_on_the_results": {"notes": ["By their coarse meshes of k-points, the list's energies can be several meV off.", "The magnetic order is undecided, since the lowest states are too close to rank with confidence. The values are for one of them. Spins are opposed in all of the Cr–Cr pairs at 2.38 Å and in none at 3.37 Å. The spins form alternating (100) layers, 1.7 Å apart. DFT often gives a metal weak moments that the real one lacks, so this one's may not be real.", "This is the lowest state found from 15 collinear starts. The list's distances and energies, per Cr, are from rougher runs with fewer k-points, on the structure relaxed from parallel spins. With the full k-points, and relaxed only where that promised a gain, this state lies 0.1 meV per Cr below the state without moments. Relaxing this order promised next to no gain, so its structure is the one to which the parallel start relaxed."]}}